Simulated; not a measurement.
{"formula": "TiNbAl", "space_group": "Pnma", "property": "relaxed structure and formation energy", "method": {"name": "r²SCAN", "program": "dft", "known_error": "On alloys and other crystals with few anions or none in our tests, it missed measured formation enthalpies by 0.05 eV per atom and volumes by 1.5% on average. Its competing phases and elements may have used any of our builds. Put on one zero, their energies agreed within 0.13 meV per atom in nine of ten, but about one magnetic run in fifty ended in another state."}, "notes": ["A learned potential took the relaxation's first steps, and DFT finished it. No distortion of lower symmetry was looked for, except any that an order of spins or orbitals brings, so the crystal may be unstable against one.", "The hull is built from a list of measured and predicted phases of these elements, in the same method. Most of those were relaxed by a learned potential and then loosely by DFT, which in a few left the potential's cell as it was.", "In our tests the cohesive energies of 22 transition metals missed by 0.4 eV per atom on average, and a compound carries its elements' errors in proportion.", "The states at the Fermi level are averaged over about 0.1 eV.", "The formation energy is relative to ω-Ti (lower in r²SCAN than its usual form), bcc Nb and fcc Al."], "caution": "Some of these results are doubtful; see the notes after them.", "values": {"formation_energy_eV_per_atom": -0.313, "energy_above_hull_meV_per_atom": 64, "cohesive_energy_eV_per_atom": 5.22, "band_gap_eV": 0.0, "states_at_fermi_level_per_eV_per_atom": 0.76, "unenhanced_sommerfeld_coefficient_mJ_per_K2_per_mol_of_atoms": 1.8, "density_g_per_cm3": 5.49, "volume_Å3_per_atom": 16.91, "magnetic_order": "none", "dimensions_of_bonding": 3, "is_polar": false, "nearest_neighbours_Å": {"Nb–Al": 2.75, "Ti–Al": 2.75}, "neighbours": {"Ti": "5 Al (2 at 2.75 and 3 at 2.86 Å), 5 Nb at 2.86 to 3.40 Å and 2 Ti at 2.88 Å", "Nb": "5 Al (2 at 2.75, 2 at 2.84 and 1 at 3.00 Å), 2 Nb at 2.80 Å and 5 Ti at 2.86 to 3.40 Å", "Al": "5 Nb (2 at 2.75, 2 at 2.84 and 1 at 3.00 Å), 5 Ti (2 at 2.75 and 3 at 2.86 Å) and 2 Al at 3.18 Å [anticuboctahedron]"}, "lowest_mixture_of_other_formulas": [{"formula": "Ti3NbAl2", "space_group": "P-3m1", "share_of_atoms": 0.667, "formation_energy_eV_per_atom": -0.36, "structure_is_from": "the Materials Project"}, {"formula": "Nb2Al", "space_group": "P4_2/mnm", "share_of_atoms": 0.333, "formation_energy_eV_per_atom": -0.349, "structure_is_from": "the Materials Project"}], "energy_above_that_mixture_meV_per_atom": 43}, "structure": {"cell": {"a": 5.362, "b": 4.483, "c": 8.44}, "sites": [["Ti", "4c", 0.1145, 0.25, 0.188], ["Nb", "4c", 0.1513, 0.25, 0.5258], ["Al", "4c", 0.1762, 0.25, 0.8517]], "relaxed_in": "r²SCAN", "before_relaxation": {"source": "a calculated one from the Open Quantum Materials Database", "space_group": "Pnma", "cell": {"a": 5.375, "b": 4.485, "c": 8.45}, "sites": [["Ti", "4c", 0.1171, 0.25, 0.1889], ["Nb", "4c", 0.1512, 0.25, 0.5263], ["Al", "4c", 0.1729, 0.25, 0.8531]]}}, "notes_on_the_results": {"notes": ["The crystal lies 64 meV per atom above another structure of this formula, one built by analogy with a form of TiNbGa, in space group P6_3/mmc. That structure has a formation energy of −0.377 eV per atom and 16.7 Å³ per atom, and is listed with 6 atoms in its primitive cell. On its own mesh of k-points, that structure's gap is zero in r²SCAN.", "The relaxed crystal is itself among the listed phases, one from OQMD.", "No lower state came from starting with parallel or opposed spins."]}, "run_times": {"relaxation_and_ground_state": ["The learned potential PET-MAD, first guess at the structure, which DFT may not use (12 atoms): 11 s on 4 vCPUs (AMD EPYC).", "r²SCAN single point, 8 runs (12 atoms): from 11 s (192 k-points, light settings) to 27 s (180 k-points, spin-polarised, light settings) on 4 vCPUs, summing to 2.4 min.", "r²SCAN single point, 4 runs: from 8 s (12 atoms, 450 k-points) to 19 s (24 atoms, 96 k-points, spin-polarised, light settings) on 16 vCPUs, summing to 53 s.", "r²SCAN relaxation (12 atoms, 180 k-points, 6 steps): 12 s on 16 vCPUs (AMD EPYC).", "r²SCAN single point with band energies (12 atoms, 224 k-points, bands at 210 k-points): 13 s on 16 vCPUs (Intel Xeon).", "Together these used 31 vCPU-minutes."]}}